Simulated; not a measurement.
{"formula": "RhPt4", "space_group": "I4/m", "property": "orbital make-up of the electronic states", "method": {"name": "r²SCAN, with Löwdin's projections of the states", "program": "our DFT code", "known_error": "In our tests on 61 crystals, our DFT code and VASP agreed within 0.05 eV on a centre and 1 point on a share nine times in ten, but another choice of orbitals often changes a share by 10 to 60% of itself, and typically moves a centre by 0.1 eV, or by 0.3 for an early metal's d and 0.7 for a metal's p."}, "notes": ["Our DFT code projects the states on free atoms' orbitals, made orthogonal by Löwdin's method, and our own script averages over energy, so counts and shares are approximate.", "A shell's centre is the mean energy of the middle 80% of its filled states, over all its element's atoms, and its marks are the means around their 10% and 90% points. Its count includes its share of the bonds, so a formally empty shell has one too.", "Energies are from the Fermi level, and states are counted down to −12 eV. A shell may have gaps between its marks, so its centre is a mean and needn't be a level. Weight in a distant band can pull a mark far out, and the centre too.", "Densities of states are of both spins, and are converged to about 5%, except beside narrow peaks and in dips. Those at the Fermi level are averaged over about 0.1 eV, so beside a steep edge they take in its tail.", "The rest of the states lies in shells that aren't named, such as most elements' outer s, or in no orbital, as between the atoms. Most metals' empty p shells aren't projected on, so their neighbours' counts and shares take in part of that weight.", "These states are calculated without spin–orbit coupling, which would split Pt 5d.", "The remaining notes are on the crystal's structure and ground state.", "The magnetic orders were compared without spin–orbit coupling, which is strong on Rh, and can change which is lowest.", "r²SCAN can give a metal moments that are too large, or that the real one lacks, and can choose the wrong order."], "structure": {"cell": {"a": 6.2, "c": 3.917}, "sites": [["Rh", "2a", 0, 0, 0], ["Pt", "8h", 0.2011, 0.3985, 0]], "relaxed_in": "r²SCAN", "starting_structure": "a calculated one from the Alexandria database"}, "values": {"filled_shells": {"Rh 4d": {"electrons_per_atom": 8.2, "centre_eV": -2.74, "lower_mark_eV": -5.8, "upper_mark_eV": -0.5}, "Pt 5d": {"electrons_per_atom": 8.9, "centre_eV": -3.51, "lower_mark_eV": -6.1, "upper_mark_eV": -0.7}}, "states_at_the_fermi_level_per_eV_per_atom": 1.26, "mean_states_per_eV_per_atom_in_ranges_from_the_fermi_level": {"−1.5 to 0 eV": 1.29, "−0.3 to 0 eV": 1.59, "0 to 0.3 eV": 1.18, "0 to 1.5 eV": 0.67}, "shares_at_the_fermi_level_percent": {"Pt 5d": 74, "Rh 4d": 22, "the rest": 4}, "states_at_the_fermi_level_per_eV_per_atom_of_its_element": {"Rh 4d": 1.39, "Pt 5d": 1.16}}, "ground_state": {"method": "r²SCAN", "program": "our DFT code", "energy_above_hull_meV_per_atom": 0, "magnetic_order": "ferromagnetic"}, "notes_on_the_results": {"notes": ["Within 1.5 eV of the Fermi level the density of states, per eV and atom and averaged over about 0.1 eV, is highest (1.68) at −0.25 eV. Within 1.5 eV of the Fermi level it is lowest (0.26) at +1.40 eV."]}, "run_times": {"this_property": ["Our DFT code, r²SCAN single point with density of states (5 atoms, 11×11×11 k-mesh, 20×20×20 k-mesh for the density of states, spin-polarised): 65 s on 16 vCPUs (AMD EPYC)."]}}